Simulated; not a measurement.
{"material": "amorphous Sc₁O₀.₉₁N₀.₃₉ on monolayer WSe₂", "family": "amorphous insulators on monolayer channels", "design": {"channel": "WSe2", "host": "Sc", "guest": null, "share": 0.1, "nitrogen": 0.3}, "what": "one periodic stack of amorphous Sc₁O₀.₉₁N₀.₃₉ and monolayer WSe₂, with two interfaces", "formula": "Sc57W12H8N23O55Se24", "method": "A stack is periodic, with one perfect trigonal prismatic sheet of 12 formula units between the two faces of a film of the insulator. The film was melted and quenched alone by the learned potential PET-MAD, with every mass set to 25 u, and four hydrogens on each face, which extra anions balance (two H₂O in an oxide). Restraints kept it within 21 Å, the anions apart, and each hydrogen on an anion near its face. That potential, with D3's dispersion, laid the sheet on the film and set the stack's height. Then r²SCAN+rVV10 relaxed its atoms for up to about eight steps at Γ, and r²SCAN at one other k-point lined up the sheet and the film's middle by the potentials at their atoms. The insulator's edges are medians over 6 cells of the glass alone, which PET-MAD quenched and r²SCAN relaxed. They are from PBE0 with 1/ε∞ of exact exchange, in one snapshot of PET-MAD's zero-point and 300 K vibrations. The sheet is cut from the 2H crystal, as r²SCAN+rVV10 relaxes that. Its edges are the free sheet's in HSE06, each moved as spin–orbit coupling moves r²SCAN's. The code is our DFT code, but for the crystal, the spin–orbit shifts and the glass's ε∞, which are VASP's.", "check_against_measurements": {"summary": "This method failed its check, against 20 barriers for holes by photoemission on MoS₂ and WS₂ of one or more layers. A change of insulator was 1.31 eV off (root mean square), where 0.5 was allowed and predicting no change gives 1.28. The values were 1.0 eV off, and the worst, one each of TiO₂ and ZnO, 2.5 eV. Three changes of channel on silica were 0.95 eV off, against 0.57. Six conduction edges by internal photoemission were from 0.4 eV too low to 1.4 eV too high. These figures are from before hydrogen was tethered to the anions in the melt. The channel's gap, which the barrier for electrons subtracts, is unchecked, as are the density, the permittivity and the bonds.", "properties": {}}, "caveats": ["The barriers rest on the dipoles of the film's faces, which the potential and the assumed amount of hydrogen set, and the standard errors leave that out. The potential feels no long-range field, and nothing keeps a film unpolarised. So a stack's barriers are for the film's middle, between faces whose own can differ by 2 eV. An insulator that is grown on a sheet may meet it quite differently, and its screening of the sheet's gap isn't included.", "A stack has a gap if r²SCAN gives it over 0.3 eV at its one k-point. The others are averaged in, and the mean is unsound if they are the majority.", "By our own rule, a cell is partly crystallised if its cations' strongest Bragg peak is over half a perfect crystal's. Glassy ones have 0.15 to 0.4 of it, and some lie between.", "The hybrid's gaps of these glasses can miss those of real films by about 2 eV either way. Silica's is 9.9 eV against a measured 8.9 (Afanas'ev and Stesmans, 2000).", "The quick quench leaves defects in some films, such as molecules of water, or silicon with under four anions."], "this_stack": {"electron_barrier_ev": 1.835, "hole_barrier_ev": 0.37, "r2scan_gap_at_one_k_point_ev": 1.227}, "mean_of_all_stacks": {"electron_barrier_ev": 1.882, "hole_barrier_ev": 0.324, "percent_with_a_gap": 100.0}, "partly_crystallised": false, "strongest_bragg_peak_of_the_cations": 0.344, "closest_pair_across_without_hydrogen": {"atoms": "Se–Sc", "angstrom": 2.92}, "hydrogens_on_no_anion": 0, "quench_ps": 13.8, "structure_from_learned_potential": {"lattice_angstrom": [[11.424, 0.0, 0.0], [-5.712, 9.894, 0.0], [0.0, 0.0, 23.626]], "sites_fractional": [["W", 0.1544, 0.6973, 0.0619], ["Se", 0.8227, 0.3708, 0.9943], ["Se", 0.8226, 0.3648, 0.1336], ["W", 0.3224, 0.0342, 0.0616], ["Se", 0.9878, 0.6984, 0.9924], ["Se", 0.9926, 0.7021, 0.1342], ["W", 0.1564, 0.1999, 0.0611], ["Se", 0.821, 0.8636, 0.9939], ["Se", 0.825, 0.8688, 0.1341], ["W", 0.3235, 0.5341, 0.0621], ["Se", 0.9888, 0.2007, 0.992], ["Se", 0.9914, 0.2006, 0.1317], ["W", 0.4911, 0.8656, 0.0615], ["Se", 0.1562, 0.5322, 0.9914], ["Se", 0.1565, 0.5327, 0.1326], ["W", 0.491, 0.3679, 0.0631], ["Se", 0.1554, 0.0322, 0.991], ["Se", 0.1564, 0.0351, 0.1314], ["W", 0.6563, 0.6998, 0.0646], ["Se", 0.325, 0.367, 0.9916], ["Se", 0.3212, 0.3658, 0.1319], ["W", 0.8228, 0.0333, 0.0624], ["Se", 0.492, 0.6993, 0.9921], ["Se", 0.4885, 0.7, 0.1335], ["W", 0.6559, 0.2, 0.0621], ["Se", 0.3227, 0.8658, 0.9916], ["Se", 0.3228, 0.8656, 0.1299], ["W", 0.8235, 0.5354, 0.065], ["Se", 0.4895, 0.2017, 0.9921], ["Se", 0.489, 0.1988, 0.1324], ["W", 0.9899, 0.866, 0.0627], ["Se", 0.6587, 0.5361, 0.9944], ["Se", 0.6552, 0.5324, 0.1354], ["W", 0.9901, 0.3677, 0.0626], ["Se", 0.6575, 0.034, 0.9912], ["Se", 0.6549, 0.0323, 0.1317], ["O", 0.311, 0.6704, 0.2532], ["Sc", 0.5932, 0.4346, 0.3097], ["O", 0.8656, 0.5264, 0.6281], ["Sc", 0.9326, 0.3123, 0.7902], ["O", 0.9612, 0.922, 0.7684], ["N", 0.5595, 0.4763, 0.6438], ["O", 0.465, 0.3248, 0.7885], ["Sc", 0.5288, 0.8728, 0.4084], ["Sc", 0.993, 0.7122, 0.3676], ["Sc", 0.8466, 0.4827, 0.7192], ["O", 0.595, 0.4166, 0.8794], ["Sc", 0.7306, 0.1585, 0.7068], ["O", 0.282, 0.0142, 0.2428], ["N", 0.1366, 0.7601, 0.3044], ["Sc", 0.6637, 0.1024, 0.835], ["O", 0.3754, 0.594, 0.5854], ["Sc", 0.3886, 0.6636, 0.7917], ["O", 0.9727, 0.039, 0.8876], ["Sc", 0.1792, 0.472, 0.5481], ["O", 0.4197, 0.3098, 0.2584], ["Sc", 0.3009, 0.8445, 0.2506], ["Sc", 0.4869, 0.5727, 0.5095], ["Sc", 0.3804, 0.0717, 0.4063], ["Sc", 0.1107, 0.9583, 0.2941], ["O", 0.5519, 0.2293, 0.4527], ["N", 0.8156, 0.0929, 0.7848], ["Sc", 0.6891, 0.4785, 0.5823], ["Sc", 0.8854, 0.7654, 0.5115], ["O", 0.5482, 0.5966, 0.3134], ["O", 0.4561, 0.353, 0.37], ["Sc", 0.9572, 0.5377, 0.4785], ["Sc", 0.5779, 0.5254, 0.8152], ["O", 0.1475, 0.2733, 0.565], ["Sc", 0.8346, 0.7352, 0.7443], ["O", 0.6622, 0.9616, 0.6918], ["N", 0.0643, 0.1723, 0.4543], ["Sc", 0.8075, 0.9697, 0.6365], ["Sc", 0.4925, 0.7419, 0.2939], ["N", 0.2911, 0.7872, 0.6421], ["O", 0.9404, 0.8544, 0.3456], ["Sc", 0.8512, 0.4067, 0.3412], ["O", 0.3375, 0.8791, 0.4359], ["N", 0.9089, 0.3395, 0.6989], ["O", 0.09, 0.2824, 0.7684], ["Sc", 0.6476, 0.096, 0.3029], ["Sc", 0.7339, 0.7443, 0.3759], ["O", 0.5721, 0.5818, 0.4333], ["N", 0.7291, 0.071, 0.4951], ["Sc", 0.5772, 0.6594, 0.6394], ["O", 0.2197, 0.6118, 0.7471], ["O", 0.1404, 0.9352, 0.6635], ["O", 0.2737, 0.468, 0.4683], ["O", 0.2653, 0.3953, 0.6827], ["O", 0.0623, 0.8353, 0.5667], ["N", 0.3341, 0.9584, 0.7465], ["N", 0.4224, 0.9944, 0.5563], ["Sc", 0.894, 0.3711, 0.6068], ["N", 0.8982, 0.9677, 0.5596], ["O", 0.603, 0.8874, 0.5882], ["Sc", 0.9375, 0.1528, 0.5243], ["N", 0.5168, 0.8843, 0.7973], ["Sc", 0.2684, 0.6751, 0.4393], ["Sc", 0.0773, 0.7379, 0.642], ["O", 0.1938, 0.6685, 0.5196], ["N", 0.9925, 0.6912, 0.7214], ["Sc", 0.0584, 0.2859, 0.6782], ["O", 0.5357, 0.0951, 0.6726], ["Sc", 0.3994, 0.7995, 0.5655], ["N", 0.8175, 0.8485, 0.4486], ["Sc", 0.36, 0.919, 0.8283], ["O", 0.8134, 0.3909, 0.4286], ["O", 0.0008, 0.4285, 0.2869], ["Sc", 0.4596, 0.1876, 0.5296], ["N", 0.1977, 0.3753, 0.3476], ["O", 0.0996, 0.4654, 0.6237], ["O", 0.6783, 0.7237, 0.7983], ["O", 0.277, 0.0831, 0.4783], ["O", 0.7382, 0.5332, 0.774], ["N", 0.8165, 0.1274, 0.252], ["N", 0.8179, 0.2733, 0.8713], ["Sc", 0.482, 0.1741, 0.7492], ["N", 0.4796, 0.1143, 0.8483], ["Sc", 0.0049, 0.2519, 0.2976], ["Sc", 0.2054, 0.8773, 0.5031], ["O", 0.9798, 0.3825, 0.5197], ["O", 0.6578, 0.2816, 0.5715], ["Sc", 0.0787, 0.3408, 0.4163], ["N", 0.2195, 0.0599, 0.3621], ["Sc", 0.7147, 0.19, 0.4358], ["Sc", 0.415, 0.2382, 0.8658], ["Sc", 0.3416, 0.015, 0.639], ["Sc", 0.4052, 0.5136, 0.3796], ["N", 0.039, 0.7921, 0.4507], ["Sc", 0.2419, 0.2476, 0.4977], ["Sc", 0.9996, 0.0888, 0.8087], ["O", 0.9424, 0.4962, 0.803], ["O", 0.4853, 0.76, 0.4841], ["O", 0.2955, 0.1448, 0.5874], ["Sc", 0.7035, 0.8746, 0.513], ["Sc", 0.6351, 0.0829, 0.5716], ["O", 0.3854, 0.4943, 0.8094], ["Sc", 0.3678, 0.3276, 0.6338], ["O", 0.4962, 0.9297, 0.2728], ["Sc", 0.4558, 0.8877, 0.707], ["O", 0.2098, 0.1411, 0.8077], ["Sc", 0.2761, 0.5964, 0.6679], ["O", 0.2636, 0.7003, 0.8511], ["N", 0.7782, 0.5547, 0.3581], ["O", 0.0047, 0.0928, 0.6642], ["O", 0.5685, 0.0592, 0.3822], ["N", 0.691, 0.2569, 0.7709], ["O", 0.0794, 0.5543, 0.4029], ["Sc", 0.0278, 0.9755, 0.4196], ["Sc", 0.2681, 0.242, 0.3232], ["O", 0.0917, 0.1329, 0.2796], ["Sc", 0.7432, 0.394, 0.8386], ["Sc", 0.2904, 0.3167, 0.7608], ["Sc", 0.6643, 0.4512, 0.4383], ["Sc", 0.6911, 0.8916, 0.7648], ["O", 0.6507, 0.8652, 0.3491], ["Sc", 0.1624, 0.9776, 0.7495], ["O", 0.4637, 0.6962, 0.705], ["Sc", 0.1012, 0.6701, 0.7853], ["O", 0.3348, 0.1926, 0.6986], ["O", 0.1416, 0.8545, 0.8282], ["O", 0.8867, 0.2411, 0.3698], ["O", 0.7585, 0.7896, 0.678], ["O", 0.4528, 0.3767, 0.5253], ["Sc", 0.1752, 0.5881, 0.315], ["Sc", 0.0827, 0.0244, 0.6029], ["O", 0.6727, 0.2871, 0.305], ["O", 0.6575, 0.6797, 0.5552], ["O", 0.8272, 0.1657, 0.6105], ["N", 0.3775, 0.685, 0.368], ["N", 0.797, 0.5544, 0.5054], ["H", 0.8171, 0.1815, 0.2174], ["H", 0.3986, 0.3357, 0.2226], ["H", 0.8134, 0.0426, 0.2365], ["H", 0.3448, 0.109, 0.2358], ["H", 0.877, 0.2879, 0.9057], ["H", 0.2392, 0.6687, 0.8896], ["H", 0.8897, 0.9781, 0.9064], ["H", 0.0862, 0.8647, 0.8564]]}, "structure_after_r2scan": {"lattice_angstrom": [[11.424, 0.0, 0.0], [-5.712, 9.894, 0.0], [0.0, 0.0, 23.626]], "sites_fractional": [["W", 0.1488, 0.7321, 0.0587], ["Se", 0.8161, 0.4041, 0.9888], ["Se", 0.815, 0.4002, 0.1305], ["W", 0.3141, 0.0656, 0.0599], ["Se", 0.9821, 0.7342, 0.9885], ["Se", 0.9843, 0.7358, 0.13], ["W", 0.1515, 0.2343, 0.0594], ["Se", 0.8167, 0.9012, 0.9885], ["Se", 0.818, 0.9027, 0.1301], ["W", 0.3165, 0.5681, 0.0593], ["Se", 0.9856, 0.2368, 0.9902], ["Se", 0.9845, 0.2359, 0.1298], ["W", 0.485, 0.9006, 0.058], ["Se", 0.1491, 0.5664, 0.9883], ["Se", 0.1492, 0.5672, 0.1303], ["W", 0.4838, 0.4028, 0.0599], ["Se", 0.1513, 0.0686, 0.9878], ["Se", 0.1496, 0.0683, 0.1305], ["W", 0.6508, 0.7351, 0.0598], ["Se", 0.3176, 0.4014, 0.9884], ["Se", 0.3164, 0.4019, 0.1304], ["W", 0.8164, 0.0683, 0.059], ["Se", 0.4845, 0.7333, 0.988], ["Se", 0.4839, 0.735, 0.1299], ["W", 0.6506, 0.2342, 0.0583], ["Se", 0.3159, 0.9001, 0.9881], ["Se", 0.3174, 0.8975, 0.1281], ["W", 0.8156, 0.5684, 0.0601], ["Se", 0.4801, 0.2332, 0.9902], ["Se", 0.4839, 0.2333, 0.1294], ["W", 0.9847, 0.9031, 0.059], ["Se", 0.65, 0.5692, 0.9892], ["Se", 0.6498, 0.5685, 0.1312], ["W", 0.9824, 0.4025, 0.0596], ["Se", 0.6511, 0.0681, 0.9871], ["Se", 0.6488, 0.0678, 0.129], ["O", 0.3084, 0.6645, 0.2519], ["Sc", 0.5914, 0.4277, 0.3102], ["O", 0.8697, 0.5178, 0.6325], ["Sc", 0.9444, 0.3021, 0.7918], ["O", 0.9393, 0.8908, 0.7765], ["N", 0.5656, 0.4791, 0.6421], ["O", 0.4632, 0.3021, 0.7914], ["Sc", 0.5244, 0.8638, 0.4084], ["Sc", 0.9934, 0.7042, 0.3694], ["Sc", 0.8562, 0.473, 0.7226], ["O", 0.6013, 0.4039, 0.8818], ["Sc", 0.7389, 0.1497, 0.7087], ["O", 0.2634, 0.9994, 0.2371], ["N", 0.1352, 0.7506, 0.3053], ["Sc", 0.6694, 0.094, 0.8352], ["O", 0.377, 0.5874, 0.5847], ["Sc", 0.4101, 0.6524, 0.7894], ["O", 0.0068, 0.0991, 0.888], ["Sc", 0.1805, 0.4678, 0.548], ["O", 0.4155, 0.3013, 0.2582], ["Sc", 0.2955, 0.8376, 0.2513], ["Sc", 0.4865, 0.5674, 0.5098], ["Sc", 0.3805, 0.063, 0.407], ["Sc", 0.1055, 0.9524, 0.2952], ["O", 0.5515, 0.2231, 0.4532], ["N", 0.8244, 0.0864, 0.7856], ["Sc", 0.6959, 0.471, 0.5851], ["Sc", 0.8822, 0.7584, 0.5133], ["O", 0.5439, 0.5876, 0.3124], ["O", 0.4555, 0.3465, 0.3705], ["Sc", 0.956, 0.5304, 0.4799], ["Sc", 0.5737, 0.5025, 0.8154], ["O", 0.1432, 0.27, 0.5672], ["Sc", 0.8243, 0.713, 0.7432], ["O", 0.6704, 0.9531, 0.6939], ["N", 0.0662, 0.1655, 0.4565], ["Sc", 0.8102, 0.9618, 0.6367], ["Sc", 0.4902, 0.7352, 0.2941], ["N", 0.2934, 0.7774, 0.6433], ["O", 0.9393, 0.8465, 0.3468], ["Sc", 0.851, 0.4008, 0.3423], ["O", 0.3362, 0.8703, 0.4364], ["N", 0.9182, 0.3329, 0.7016], ["O", 0.0965, 0.2695, 0.7655], ["Sc", 0.6437, 0.0903, 0.3036], ["Sc", 0.7328, 0.7369, 0.3765], ["O", 0.5705, 0.5739, 0.4338], ["N", 0.7315, 0.0696, 0.4985], ["Sc", 0.5818, 0.6605, 0.6368], ["O", 0.2298, 0.5961, 0.7482], ["O", 0.1448, 0.9259, 0.6664], ["O", 0.2726, 0.4711, 0.4671], ["O", 0.2705, 0.3829, 0.6807], ["O", 0.0593, 0.8223, 0.5688], ["N", 0.3356, 0.9448, 0.7483], ["N", 0.4232, 0.9894, 0.5586], ["Sc", 0.9001, 0.3655, 0.6089], ["N", 0.9003, 0.9602, 0.5597], ["O", 0.6028, 0.8802, 0.5901], ["Sc", 0.9398, 0.1484, 0.5269], ["N", 0.5284, 0.8789, 0.7974], ["Sc", 0.2653, 0.6649, 0.4395], ["Sc", 0.0832, 0.7289, 0.6432], ["O", 0.1931, 0.6633, 0.5201], ["N", 0.0035, 0.6886, 0.726], ["Sc", 0.064, 0.2759, 0.6759], ["O", 0.5423, 0.0824, 0.6734], ["Sc", 0.3999, 0.7931, 0.5658], ["N", 0.8164, 0.8427, 0.4486], ["Sc", 0.3683, 0.9031, 0.8296], ["O", 0.8124, 0.3859, 0.4297], ["O", 0.9978, 0.4186, 0.2868], ["Sc", 0.4612, 0.18, 0.5297], ["N", 0.1956, 0.3683, 0.3488], ["O", 0.1025, 0.4611, 0.6244], ["O", 0.6485, 0.6943, 0.7924], ["O", 0.2769, 0.0724, 0.4777], ["O", 0.742, 0.5195, 0.777], ["N", 0.8121, 0.0983, 0.2591], ["N", 0.8231, 0.2615, 0.8745], ["Sc", 0.4826, 0.1587, 0.7483], ["N", 0.4841, 0.0955, 0.8551], ["Sc", 0.0028, 0.2451, 0.3001], ["Sc", 0.2029, 0.8674, 0.5036], ["O", 0.9799, 0.3772, 0.5209], ["O", 0.6535, 0.2732, 0.5738], ["Sc", 0.0796, 0.3336, 0.4187], ["N", 0.2205, 0.0519, 0.3618], ["Sc", 0.7157, 0.1843, 0.4375], ["Sc", 0.4252, 0.2232, 0.869], ["Sc", 0.3458, 0.0147, 0.6413], ["Sc", 0.4037, 0.5062, 0.3801], ["N", 0.0369, 0.7868, 0.4521], ["Sc", 0.2394, 0.2302, 0.5034], ["Sc", 0.0074, 0.0791, 0.8048], ["O", 0.9502, 0.4844, 0.806], ["O", 0.487, 0.7557, 0.4846], ["O", 0.284, 0.1336, 0.5842], ["Sc", 0.7033, 0.8706, 0.5125], ["Sc", 0.6353, 0.0769, 0.5758], ["O", 0.3825, 0.4708, 0.8074], ["Sc", 0.3767, 0.327, 0.6292], ["O", 0.4901, 0.9251, 0.2741], ["Sc", 0.462, 0.8789, 0.7066], ["O", 0.2021, 0.1102, 0.7959], ["Sc", 0.2802, 0.5873, 0.6681], ["O", 0.2828, 0.6872, 0.8511], ["N", 0.7763, 0.5479, 0.3588], ["O", 0.0045, 0.0793, 0.6668], ["O", 0.5696, 0.0526, 0.3832], ["N", 0.6949, 0.2468, 0.7729], ["O", 0.0754, 0.5519, 0.4021], ["Sc", 0.0267, 0.9675, 0.4211], ["Sc", 0.2675, 0.2351, 0.3246], ["O", 0.0914, 0.1264, 0.281], ["Sc", 0.7512, 0.3849, 0.8402], ["Sc", 0.2935, 0.2979, 0.7568], ["Sc", 0.6632, 0.444, 0.4382], ["Sc", 0.7034, 0.8847, 0.7655], ["O", 0.6465, 0.8548, 0.3495], ["Sc", 0.1431, 0.9293, 0.7534], ["O", 0.4689, 0.69, 0.7024], ["Sc", 0.1138, 0.6524, 0.7876], ["O", 0.3675, 0.1961, 0.6907], ["O", 0.147, 0.829, 0.8337], ["O", 0.8871, 0.237, 0.3722], ["O", 0.7652, 0.7824, 0.6767], ["O", 0.4446, 0.3666, 0.5279], ["Sc", 0.1739, 0.5795, 0.3147], ["Sc", 0.0806, 0.0077, 0.6054], ["O", 0.672, 0.2818, 0.3054], ["O", 0.6602, 0.6801, 0.5526], ["O", 0.8319, 0.1601, 0.6134], ["N", 0.3738, 0.6773, 0.3672], ["N", 0.7955, 0.5465, 0.5069], ["H", 0.8127, 0.1195, 0.2172], ["H", 0.3938, 0.3347, 0.2247], ["H", 0.8114, 0.0086, 0.2601], ["H", 0.3269, 0.0956, 0.2338], ["H", 0.8937, 0.2972, 0.9056], ["H", 0.2537, 0.6469, 0.8879], ["H", 0.9291, 0.1067, 0.8981], ["H", 0.0878, 0.8289, 0.8626]]}, "definitions": "The barrier for holes is the channel's valence edge less the insulator's, and that for electrons is the insulator's conduction edge less the channel's. By our own rule, the glass's valence edge passes over one filled level for every 20 anions, which in oxides usually puts it 0.2 to 0.7 eV under the highest, and with nitrogen can put it further. Its conduction edge passes over up to as many empty levels that are spread over fewer than ten atoms.", "run_times": ["r²SCAN and HSE06 on the channel in our DFT code, 2 runs (3 to 12 atoms): 24 to 45 s each on 16 vCPUs (AMD EPYC, Intel Xeon).", "melt, quench and vibrations of the glass with PET-MAD, 6 runs (106 atoms): 2,208 to 2,354 s each on 4 vCPUs (AMD EPYC).", "r²SCAN relaxation of the glass in our DFT code, 6 runs (106 atoms): 88 to 335 s each on 16 vCPUs (AMD EPYC, Intel Xeon).", "levels of the glass in our DFT code, once with HSE06 and twice with dielectric-dependent PBE0, 6 runs (106 atoms): 229 to 548 s each on 16 vCPUs (AMD EPYC, Intel Xeon).", "melt and quench of the film with PET-MAD, 16 runs (143 atoms): 2,053 to 2,684 s each on 4 vCPUs (AMD EPYC).", "relaxation of the sheet on the film with PET-MAD and D3, 16 runs (179 atoms): 189 to 720 s each on 4 vCPUs (AMD EPYC).", "r²SCAN+rVV10 relaxation of the stack in our DFT code, 16 runs (179 atoms): 80 to 306 s each on 16 vCPUs (AMD EPYC, Intel Xeon)."]}